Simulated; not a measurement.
{"formula": "Ba2LaTaO6", "space_group": "C2/m", "property": "point defect", "of": {"defect": "La vacancy"}, "method": {"name": "r²SCAN supercell at one k-point, searched from several starting structures in PBEsol, corrected for its size, and set against HSE06's band edges", "program": "VASP 6.6.1, with our DFT code for the band edges and the permittivity, and pydefect 0.10.1 for the correction"}, "notes": ["Charges from +3 to −3 were calculated, in a supercell of 60 atoms whose images lie 10.5 Å apart. There, at one mean-value k-point, away from Γ, VASP relaxed 47 defect structures with PBEsol, and then, with r²SCAN, the best at each charge that the defect held. A relaxation stops, often at its first step in the second functional, once it is predicted to gain under 4 meV more in the first or 8 meV in the second, and that gain is counted. One that runs out of steps may have up to 50 meV left. The size correction (after Kumagai and Oba) uses a static permittivity of 30 to 48 by axis.", "Each charge's spin was chosen at a k-point that splits degenerate levels, and in PBEsol unless another came close there, so a higher one may be the true one. Only the nearest neighbours are listed, so longer bonds may be left out.", "The remaining notes are on the crystal's structure and ground state.", "In a wide-gap oxide of Ti, V, Nb, Ta, Mo or W, the gap in r²SCAN is typically 0 to 15% below the measured edge of absorption, by our tests."], "caution": "Some of these results are doubtful; see the notes after them.", "structure": {"cell": {"a": 10.533, "b": 6.094, "c": 6.169, "beta": 125.14}, "sites": [["Ba", "4i", 0.2479, 0, 0.7412], ["La", "2a", 0, 0, 0], ["Ta", "2d", 0, 0.5, 0.5], ["O", "4i", 0.2738, 0, 0.2023], ["O", "8j", 0.0394, 0.269, 0.3145]], "relaxed_in": "r²SCAN", "starting_structure": "a calculated one from the Materials Project"}, "values": {"stable_charges": null, "transition_levels": null, "formation_energy_with_fermi_level_at_valence_band_top_eV": null, "formation_energy_with_fermi_level_in_mid_gap_eV": null}, "ground_state": {"method": "r²SCAN", "program": "our DFT code", "energy_above_hull_meV_per_atom": 0, "magnetic_order": "none"}, "notes_on_the_results": {"notes": ["The band edges are HSE06's, by our DFT code, 5.1 eV apart. Aligned by the mean electrostatic potential, HSE06's valence-band top lies 0.72 eV below r²SCAN's, and its conduction-band bottom 0.24 eV above r²SCAN's, whose gap is 4.14 eV with the supercell's settings. These values leave out spin–orbit coupling, which hardly changes the ground state's gap. Unless it is said below, a deep level stays put while those edges move, so its depth changes by that edge's shift.", "The defect's levels aren't settled, since at a charge of +3 the whole cell rearranged. Started from the same rearrangement, the perfect supercell gains nothing that matters in PBEsol, so the rearrangement is the defect's own, and reaches too far for this cell.", "The study goes on without counting those runs of the defect, so none of the numbers below is settled. As the Fermi level rises through the gap, the defect's charge goes from +2 to −3. (+2/−3) lies 1.44 eV above the valence-band top and 3.66 eV below the conduction-band bottom. It takes more than one electron at once (negative U), and there the charge +1 lies 0.10 eV higher, 0 lies 0.18 eV higher, −1 lies 0.44 eV higher and −2 lies 0.24 eV higher with its hole self-trapped (and its self-interaction taken out).", "At a charge of −3, its 6 nearest O (at first 2.39 Å away) move about 0.1 Å outwards. At a charge of +2, with one unpaired electron and 91% of the atoms' spin on three O, one O atom nearby moves 1.8 Å towards the site, and then has 2 O at 1.36 Å.", "Formation energy, not settled: 0.16 eV with the Fermi level in mid-gap (0.59 eV at the valence-band top and −7.49 eV at the conduction-band bottom), under the conditions of growth that favour the defect most, with a chemical potential, counted from the element at 0 K, of −7.87 eV for La, in equilibrium with O₂ gas at 1000 K and 1 bar and solid Ba₄Ta₂O₉ from the Materials Project. Under the conditions that favour it least, it costs 6.70 eV more. Where the energy is below zero, the defect would form until it had moved the Fermi level.", "At a charge of +2 the defect can capture an electron from the conduction-band bottom, which frees 3.56 eV. Its luminescence isn't settled, since its levels aren't, so these numbers are only for information. The atoms then move, by 11.3 amu^½ Å in mass-weighted distance, and give 3.98 eV to phonons, which is more than that, so it gives off no light. Of that relaxation, 0.23 eV is the correction for the cell's size, mostly for the ions' polarisation beyond it. The motion and its forces are only those within the cell. By the forces that set off that motion, the phonons' mean energy is 33 meV, and so the Huang–Rhys factor is 121. The two states' parabolas cross 0.01 eV up, which is the classical barrier to capture without light. Any error in HSE06's gap passes into these energies. This capture is at the level (+2/+1), 1.54 eV above the valence-band top and 3.56 eV below the conduction-band bottom. That isn't among the levels above, since the state at a charge of +1 misses being stable by 0.10 eV where it comes nearest. In that state, with two unpaired electrons and 86% of the atoms' spin on two O, one O atom nearby moves 1.5 Å towards the site, and then has 1 O at 1.25 Å, while 2 other O atoms move 0.8 to 1.0 Å towards the site.", "At a charge of +3, +1, 0 and −1 at least one starting structure didn't settle, or rearranged the whole cell, and is left out. At a charge of −1 or above, the vacancy's holes can bond the anions around it in many ways. So further starting structures brought those anions together, or moved one towards the empty site. The most promising new structures, if any, were also relaxed in r²SCAN, and count where it finds them clearly lower. A still lower one isn't ruled out.", "These further numbers aren't settled. A state at a charge of +3 isn't counted, since the whole cell rearranged. If it is counted, then by r²SCAN's own states, at +3, +2, +1, 0, −1, −2 and −3, without the trapped one, (+3/+2) lies 1.36 eV above the valence-band top."], "on_the_method": {"known_error": "This sort of defect wasn't checked systematically, but donors' levels deeper than 0.1 eV were 0.4 eV from measured ones on average, and anion vacancies' 0.6 eV; formation energies were 0.5 eV off for Schottky and Frenkel pairs, nearly all in halides, and a like calculation of neutral oxygen vacancies was 0.8 eV off."}}, "run_times": {"this_property": ["Our DFT code, r²SCAN single point (10 atoms, 60 k-points): 7 s on 4 vCPUs (AMD EPYC).", "Our DFT code, HSE06 single point with band energies (10 atoms, 3×3×3 k-mesh, bands at 8 k-points): 31 s on 16 vCPUs (AMD EPYC).", "Our DFT code, r²SCAN single point with band energies (10 atoms, 5×5×5 k-mesh, bands at 4 k-points): 15 s on 4 vCPUs (Intel Xeon).", "Our DFT code, r²SCAN DFPT Γ-point phonons, permittivity and Born charges with their ground state (10 atoms, 60 k-points, further k-points of its own for the field's response): 18 s on 16 vCPUs (AMD EPYC).", "pydefect, finite-size charge corrections, 63 runs: 1 to 4 s each on 4 vCPUs, summing to 2.0 min.", "Its runs, timed or not, include those on the perfect crystal, and any on an element, but not those behind its hull of competing phases."]}}